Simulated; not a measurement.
{"series": "H that leaves one passivated site, to end in a nearby bond (at H110, a dangling bond on In, backed by two P and one O) in a stack of HfO₂ on In-terminated InP(001), by the charge", "what_changes": "the charge", "about": "These values are gathered from the members' own records, and the series may have further members that aren't given here. A pair of members is compared in the methods that have both. The methods disagree on it if two put it in opposite orders, each by more than any stated margin, and it's otherwise too close to tell if one is within that margin. Signs are counted likewise. A percentage is null where the mean size is within the margin. Agreement between methods doesn't show that they're right.", "quantities": [{"quantity": "the barrier from the start, in eV", "methods_and_checks": [{"for": ["no added charge"], "about": "Plane-wave PAW DFT, with waves that fade out about a cutoff of 510 eV and end at 561, the one k-point (¼, ¼, ¼) and 0.01 eV of Gaussian smearing. A learned potential proposed each route, and r²SCAN and HSE06 each relaxed its ends and its elastic band, unless a member's note says otherwise. The other hybrids are single points on HSE06's path, and the other functionals on r²SCAN's. Each member has its own lowest route, so the partner atoms can differ, as well as what the series changes. A route has a start and an end. Each is this route's own local minimum, with the reactants or the products side by side, and their lowest form can lie well under it. Against 10 measured activation energies of H₂'s reaction with dangling bonds and of the H's loss, with zero-point terms, HSE06 was 0.35 eV off on average (16% of their size). That missed our marks, but beat predicting no change between like cases. The others' mean misses were: HISS 0.36 eV (17%), r²SCAN 0.39 eV (18%). At the Si and Ge of a channel, its barriers counted from H₂ in the gas were on average 0.33 eV too low (21%), and its energies to free an H atom 0.48 eV too high (18%). Some of the measured barriers count from H₂ dissolved in the oxide, which could move that first error by 0.1 eV (6%) either way. Those are all in Si, SiGe, SiC or SiO₂, and no other material's, passivant's or step's energy was checked."}, {"for": ["+1"], "about": "Plane-wave PAW DFT, with waves that fade out about a cutoff of 510 eV and end at 561, the one k-point (¼, ¼, ¼) and 0.01 eV of Gaussian smearing. A learned potential proposed each route, and r²SCAN and HSE06 each relaxed its ends and its elastic band, unless a member's note says otherwise. The other hybrids are single points on HSE06's path, and the other functionals on r²SCAN's. Each member has its own lowest route, so the partner atoms can differ, as well as what the series changes. A route has a start and an end. Each is this route's own local minimum, with the reactants or the products side by side, and their lowest form can lie well under it. Against 10 measured activation energies of H₂'s reaction with dangling bonds and of the H's loss, with zero-point terms, HSE06 was 0.35 eV off on average (16% of their size). That missed our marks, but beat predicting no change between like cases. The others' mean misses were: HISS 0.36 eV (17%), r²SCAN 0.39 eV (18%). At the Si and Ge of a channel, its barriers counted from H₂ in the gas were on average 0.33 eV too low (21%), and its energies to free an H atom 0.48 eV too high (18%). Some of the measured barriers count from H₂ dissolved in the oxide, which could move that first error by 0.1 eV (6%) either way. Those are all in Si, SiGe, SiC or SiO₂, and no other material's, passivant's or step's energy was checked. For HfO₂ on In-terminated InP(001), the HSE06 barrier for holes from InP into amorphous HfO₂, as a mean over its interfaces, is 0.15 eV (8%) under one laboratory's measurement. For HfO₂ on In-terminated InP(001), the HSE06 barrier for electrons from the valence edge of InP into amorphous HfO₂, as a mean over its interfaces, is 0.01 eV (0%) over one laboratory's measurement. "}], "members": [{"member": "no added charge", "note": "It breaks In6–P14, In6–O103 and In6–H222. It forms In6–O164 and P14–H222. In HSE06 In6 doesn't end bare, but bonded to O164 too. In HSE06 and r²SCAN H222 ends on P14 alone, and not midway in a bond. In r²SCAN another route's end, with the products placed otherwise, lies 0.38 eV under this one's, so the barrier from there is that much higher.", "HSE06": 1.85, "HISS": 2.08, "r²SCAN": 1.75, "RPBE": 1.55}, {"member": "+1", "note": "It breaks In2–O105, In6–H222, In7–P15 and O106–Hf219. It forms In2–O106, In6–P15, In7–H222 and P15–H222. In HSE06 the program warned that an end may lie above its minimum, which would make the barrier from it too low. In HSE06 the path passes a well of at least 0.26 eV, so it is more than one step, and only one of its tops was climbed. In HSE06 the path dips at least 0.26 eV under its start on that side of the top, so the barrier from that dip is higher. In r²SCAN the path passes a well of at least 0.21 eV, so it is more than one step, and only one of its tops was climbed. In r²SCAN another route's end, with the products placed otherwise, lies 0.37 eV under this one's, so the barrier from there is that much higher.", "HSE06": 0.06, "HISS": 0.17, "r²SCAN": 0.05}], "agreement": {"margin": 0.05, "all methods": {"on_each_member's_sign": {"agree": 1, "disagree": 0, "too_close_to_tell": 1}, "on_each_pair's_order": {"agree": 1, "disagree": 0}}, "HISS against HSE06": {"on_each_member's_sign": {"agree": 2, "disagree": 0}, "on_each_pair's_order": {"agree": 1, "disagree": 0}, "mean_difference": 0.17, "mean_absolute_difference_as_percent_of_the_mean_size": 17.8, "mean_absolute_difference_in_changes_between_members_as_percent_of_their_mean_size": 6.7}, "r²SCAN against HSE06": {"on_each_member's_sign": {"agree": 1, "disagree": 0, "too_close_to_tell": 1}, "on_each_pair's_order": {"agree": 1, "disagree": 0}, "mean_difference": -0.055, "mean_absolute_difference_as_percent_of_the_mean_size": 5.8, "mean_absolute_difference_in_changes_between_members_as_percent_of_their_mean_size": 5.0}}}, {"quantity": "the reverse barrier, in eV", "methods_and_checks": [{"for": ["no added charge"], "about": "Plane-wave PAW DFT, with waves that fade out about a cutoff of 510 eV and end at 561, the one k-point (¼, ¼, ¼) and 0.01 eV of Gaussian smearing. A learned potential proposed each route, and r²SCAN and HSE06 each relaxed its ends and its elastic band, unless a member's note says otherwise. The other hybrids are single points on HSE06's path, and the other functionals on r²SCAN's. Each member has its own lowest route, so the partner atoms can differ, as well as what the series changes. A route has a start and an end. Each is this route's own local minimum, with the reactants or the products side by side, and their lowest form can lie well under it. Against 10 measured activation energies of H₂'s reaction with dangling bonds and of the H's loss, with zero-point terms, HSE06 was 0.35 eV off on average (16% of their size). That missed our marks, but beat predicting no change between like cases. The others' mean misses were: HISS 0.36 eV (17%), r²SCAN 0.39 eV (18%). At the Si and Ge of a channel, its barriers counted from H₂ in the gas were on average 0.33 eV too low (21%), and its energies to free an H atom 0.48 eV too high (18%). Some of the measured barriers count from H₂ dissolved in the oxide, which could move that first error by 0.1 eV (6%) either way. Those are all in Si, SiGe, SiC or SiO₂, and no other material's, passivant's or step's energy was checked."}, {"for": ["+1"], "about": "Plane-wave PAW DFT, with waves that fade out about a cutoff of 510 eV and end at 561, the one k-point (¼, ¼, ¼) and 0.01 eV of Gaussian smearing. A learned potential proposed each route, and r²SCAN and HSE06 each relaxed its ends and its elastic band, unless a member's note says otherwise. The other hybrids are single points on HSE06's path, and the other functionals on r²SCAN's. Each member has its own lowest route, so the partner atoms can differ, as well as what the series changes. A route has a start and an end. Each is this route's own local minimum, with the reactants or the products side by side, and their lowest form can lie well under it. Against 10 measured activation energies of H₂'s reaction with dangling bonds and of the H's loss, with zero-point terms, HSE06 was 0.35 eV off on average (16% of their size). That missed our marks, but beat predicting no change between like cases. The others' mean misses were: HISS 0.36 eV (17%), r²SCAN 0.39 eV (18%). At the Si and Ge of a channel, its barriers counted from H₂ in the gas were on average 0.33 eV too low (21%), and its energies to free an H atom 0.48 eV too high (18%). Some of the measured barriers count from H₂ dissolved in the oxide, which could move that first error by 0.1 eV (6%) either way. Those are all in Si, SiGe, SiC or SiO₂, and no other material's, passivant's or step's energy was checked. For HfO₂ on In-terminated InP(001), the HSE06 barrier for holes from InP into amorphous HfO₂, as a mean over its interfaces, is 0.15 eV (8%) under one laboratory's measurement. For HfO₂ on In-terminated InP(001), the HSE06 barrier for electrons from the valence edge of InP into amorphous HfO₂, as a mean over its interfaces, is 0.01 eV (0%) over one laboratory's measurement. "}], "members": [{"member": "no added charge", "note": "It breaks In6–P14, In6–O103 and In6–H222. It forms In6–O164 and P14–H222. In HSE06 In6 doesn't end bare, but bonded to O164 too. In HSE06 and r²SCAN H222 ends on P14 alone, and not midway in a bond. In r²SCAN another route's end, with the products placed otherwise, lies 0.38 eV under this one's, so the barrier from there is that much higher.", "HSE06": 0.88, "HISS": 0.9, "r²SCAN": 0.79, "RPBE": 0.86}, {"member": "+1", "note": "It breaks In2–O105, In6–H222, In7–P15 and O106–Hf219. It forms In2–O106, In6–P15, In7–H222 and P15–H222. In HSE06 the program warned that an end may lie above its minimum, which would make the barrier from it too low. In HSE06 the path passes a well of at least 0.26 eV, so it is more than one step, and only one of its tops was climbed. In HSE06 the path dips at least 0.26 eV under its start on that side of the top, so the barrier from that dip is higher. In r²SCAN the path passes a well of at least 0.21 eV, so it is more than one step, and only one of its tops was climbed. In r²SCAN another route's end, with the products placed otherwise, lies 0.37 eV under this one's, so the barrier from there is that much higher.", "HSE06": 0.46, "HISS": 0.58, "r²SCAN": 0.39}], "agreement": {"margin": 0.05, "all methods": {"on_each_member's_sign": {"agree": 2, "disagree": 0}, "on_each_pair's_order": {"agree": 1, "disagree": 0}}, "HISS against HSE06": {"on_each_member's_sign": {"agree": 2, "disagree": 0}, "on_each_pair's_order": {"agree": 1, "disagree": 0}, "mean_difference": 0.07, "mean_absolute_difference_as_percent_of_the_mean_size": 10.4, "mean_absolute_difference_in_changes_between_members_as_percent_of_their_mean_size": 23.8}, "r²SCAN against HSE06": {"on_each_member's_sign": {"agree": 2, "disagree": 0}, "on_each_pair's_order": {"agree": 1, "disagree": 0}, "mean_difference": -0.08, "mean_absolute_difference_as_percent_of_the_mean_size": 11.9, "mean_absolute_difference_in_changes_between_members_as_percent_of_their_mean_size": 4.8}}}, {"quantity": "the reaction energy, in eV", "methods_and_checks": [{"for": ["no added charge"], "about": "Plane-wave PAW DFT, with waves that fade out about a cutoff of 510 eV and end at 561, the one k-point (¼, ¼, ¼) and 0.01 eV of Gaussian smearing. A learned potential proposed each route, and r²SCAN and HSE06 each relaxed its ends and its elastic band, unless a member's note says otherwise. The other hybrids are single points on HSE06's path, and the other functionals on r²SCAN's. Each member has its own lowest route, so the partner atoms can differ, as well as what the series changes. A route has a start and an end. Each is this route's own local minimum, with the reactants or the products side by side, and their lowest form can lie well under it. Against 10 measured activation energies of H₂'s reaction with dangling bonds and of the H's loss, with zero-point terms, HSE06 was 0.35 eV off on average (16% of their size). That missed our marks, but beat predicting no change between like cases. The others' mean misses were: HISS 0.36 eV (17%), r²SCAN 0.39 eV (18%). At the Si and Ge of a channel, its barriers counted from H₂ in the gas were on average 0.33 eV too low (21%), and its energies to free an H atom 0.48 eV too high (18%). Some of the measured barriers count from H₂ dissolved in the oxide, which could move that first error by 0.1 eV (6%) either way. Those are all in Si, SiGe, SiC or SiO₂, and no other material's, passivant's or step's energy was checked."}, {"for": ["+1"], "about": "Plane-wave PAW DFT, with waves that fade out about a cutoff of 510 eV and end at 561, the one k-point (¼, ¼, ¼) and 0.01 eV of Gaussian smearing. A learned potential proposed each route, and r²SCAN and HSE06 each relaxed its ends and its elastic band, unless a member's note says otherwise. The other hybrids are single points on HSE06's path, and the other functionals on r²SCAN's. Each member has its own lowest route, so the partner atoms can differ, as well as what the series changes. A route has a start and an end. Each is this route's own local minimum, with the reactants or the products side by side, and their lowest form can lie well under it. Against 10 measured activation energies of H₂'s reaction with dangling bonds and of the H's loss, with zero-point terms, HSE06 was 0.35 eV off on average (16% of their size). That missed our marks, but beat predicting no change between like cases. The others' mean misses were: HISS 0.36 eV (17%), r²SCAN 0.39 eV (18%). At the Si and Ge of a channel, its barriers counted from H₂ in the gas were on average 0.33 eV too low (21%), and its energies to free an H atom 0.48 eV too high (18%). Some of the measured barriers count from H₂ dissolved in the oxide, which could move that first error by 0.1 eV (6%) either way. Those are all in Si, SiGe, SiC or SiO₂, and no other material's, passivant's or step's energy was checked. For HfO₂ on In-terminated InP(001), the HSE06 barrier for holes from InP into amorphous HfO₂, as a mean over its interfaces, is 0.15 eV (8%) under one laboratory's measurement. For HfO₂ on In-terminated InP(001), the HSE06 barrier for electrons from the valence edge of InP into amorphous HfO₂, as a mean over its interfaces, is 0.01 eV (0%) over one laboratory's measurement. "}], "members": [{"member": "no added charge", "note": "It breaks In6–P14, In6–O103 and In6–H222. It forms In6–O164 and P14–H222. In HSE06 In6 doesn't end bare, but bonded to O164 too. In HSE06 and r²SCAN H222 ends on P14 alone, and not midway in a bond. In r²SCAN another route's end, with the products placed otherwise, lies 0.38 eV under this one's, so the barrier from there is that much higher.", "HSE06": 0.97, "HISS": 1.17, "r²SCAN": 0.96, "RPBE": 0.69}, {"member": "+1", "note": "It breaks In2–O105, In6–H222, In7–P15 and O106–Hf219. It forms In2–O106, In6–P15, In7–H222 and P15–H222. In HSE06 the program warned that an end may lie above its minimum, which would make the barrier from it too low. In HSE06 the path passes a well of at least 0.26 eV, so it is more than one step, and only one of its tops was climbed. In HSE06 the path dips at least 0.26 eV under its start on that side of the top, so the barrier from that dip is higher. In r²SCAN the path passes a well of at least 0.21 eV, so it is more than one step, and only one of its tops was climbed. In r²SCAN another route's end, with the products placed otherwise, lies 0.37 eV under this one's, so the barrier from there is that much higher.", "HSE06": -0.4, "HISS": -0.41, "r²SCAN": -0.34}], "agreement": {"margin": 0.05, "all methods": {"on_each_member's_sign": {"agree": 2, "disagree": 0}, "on_each_pair's_order": {"agree": 1, "disagree": 0}}, "HISS against HSE06": {"on_each_member's_sign": {"agree": 2, "disagree": 0}, "on_each_pair's_order": {"agree": 1, "disagree": 0}, "mean_difference": 0.095, "mean_absolute_difference_as_percent_of_the_mean_size": 15.3, "mean_absolute_difference_in_changes_between_members_as_percent_of_their_mean_size": 15.3}, "r²SCAN against HSE06": {"on_each_member's_sign": {"agree": 2, "disagree": 0}, "on_each_pair's_order": {"agree": 1, "disagree": 0}, "mean_difference": 0.025, "mean_absolute_difference_as_percent_of_the_mean_size": 5.1, "mean_absolute_difference_in_changes_between_members_as_percent_of_their_mean_size": 5.1}}}, {"quantity": "the top's height over the separated reactants, with the site neutral, any molecule in the gas and any carrier at the band edge of InP, in eV", "methods_and_checks": [{"for": ["no added charge"], "about": "Plane-wave PAW DFT, with waves that fade out about a cutoff of 510 eV and end at 561, the one k-point (¼, ¼, ¼) and 0.01 eV of Gaussian smearing. A learned potential proposed each route, and r²SCAN and HSE06 each relaxed its ends and its elastic band, unless a member's note says otherwise. The other hybrids are single points on HSE06's path, and the other functionals on r²SCAN's. Each member has its own lowest route, so the partner atoms can differ, as well as what the series changes. A route has a start and an end. Each is this route's own local minimum, with the reactants or the products side by side, and their lowest form can lie well under it. Against 10 measured activation energies of H₂'s reaction with dangling bonds and of the H's loss, with zero-point terms, HSE06 was 0.35 eV off on average (16% of their size). That missed our marks, but beat predicting no change between like cases. The others' mean misses were: HISS 0.36 eV (17%), r²SCAN 0.39 eV (18%). At the Si and Ge of a channel, its barriers counted from H₂ in the gas were on average 0.33 eV too low (21%), and its energies to free an H atom 0.48 eV too high (18%). Some of the measured barriers count from H₂ dissolved in the oxide, which could move that first error by 0.1 eV (6%) either way. Those are all in Si, SiGe, SiC or SiO₂, and no other material's, passivant's or step's energy was checked."}, {"for": ["+1"], "about": "Plane-wave PAW DFT, with waves that fade out about a cutoff of 510 eV and end at 561, the one k-point (¼, ¼, ¼) and 0.01 eV of Gaussian smearing. A learned potential proposed each route, and r²SCAN and HSE06 each relaxed its ends and its elastic band, unless a member's note says otherwise. The other hybrids are single points on HSE06's path, and the other functionals on r²SCAN's. Each member has its own lowest route, so the partner atoms can differ, as well as what the series changes. A route has a start and an end. Each is this route's own local minimum, with the reactants or the products side by side, and their lowest form can lie well under it. Against 10 measured activation energies of H₂'s reaction with dangling bonds and of the H's loss, with zero-point terms, HSE06 was 0.35 eV off on average (16% of their size). That missed our marks, but beat predicting no change between like cases. The others' mean misses were: HISS 0.36 eV (17%), r²SCAN 0.39 eV (18%). At the Si and Ge of a channel, its barriers counted from H₂ in the gas were on average 0.33 eV too low (21%), and its energies to free an H atom 0.48 eV too high (18%). Some of the measured barriers count from H₂ dissolved in the oxide, which could move that first error by 0.1 eV (6%) either way. Those are all in Si, SiGe, SiC or SiO₂, and no other material's, passivant's or step's energy was checked. For HfO₂ on In-terminated InP(001), the HSE06 barrier for holes from InP into amorphous HfO₂, as a mean over its interfaces, is 0.15 eV (8%) under one laboratory's measurement. For HfO₂ on In-terminated InP(001), the HSE06 barrier for electrons from the valence edge of InP into amorphous HfO₂, as a mean over its interfaces, is 0.01 eV (0%) over one laboratory's measurement. "}], "members": [{"member": "no added charge", "note": "It breaks In6–P14, In6–O103 and In6–H222. It forms In6–O164 and P14–H222. In HSE06 In6 doesn't end bare, but bonded to O164 too. In HSE06 and r²SCAN H222 ends on P14 alone, and not midway in a bond. In r²SCAN another route's end, with the products placed otherwise, lies 0.38 eV under this one's, so the barrier from there is that much higher.", "HSE06": 1.85, "HISS": 2.08, "r²SCAN": 1.75, "RPBE": 1.55}, {"member": "+1", "note": "It breaks In2–O105, In6–H222, In7–P15 and O106–Hf219. It forms In2–O106, In6–P15, In7–H222 and P15–H222. In HSE06 the program warned that an end may lie above its minimum, which would make the barrier from it too low. In HSE06 the path passes a well of at least 0.26 eV, so it is more than one step, and only one of its tops was climbed. In HSE06 the path dips at least 0.26 eV under its start on that side of the top, so the barrier from that dip is higher. In r²SCAN the path passes a well of at least 0.21 eV, so it is more than one step, and only one of its tops was climbed. In r²SCAN another route's end, with the products placed otherwise, lies 0.37 eV under this one's, so the barrier from there is that much higher.", "HSE06": 0.14, "HISS": 0.1, "r²SCAN": 0.35}], "agreement": {"margin": 0.05, "all methods": {"on_each_member's_sign": {"agree": 2, "disagree": 0}, "on_each_pair's_order": {"agree": 1, "disagree": 0}}, "HISS against HSE06": {"on_each_member's_sign": {"agree": 2, "disagree": 0}, "on_each_pair's_order": {"agree": 1, "disagree": 0}, "mean_difference": 0.095, "mean_absolute_difference_as_percent_of_the_mean_size": 13.6, "mean_absolute_difference_in_changes_between_members_as_percent_of_their_mean_size": 15.8}, "r²SCAN against HSE06": {"on_each_member's_sign": {"agree": 2, "disagree": 0}, "on_each_pair's_order": {"agree": 1, "disagree": 0}, "mean_difference": 0.055, "mean_absolute_difference_as_percent_of_the_mean_size": 15.6, "mean_absolute_difference_in_changes_between_members_as_percent_of_their_mean_size": 18.1}}}]}